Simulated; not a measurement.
{"formula": "Ca6Pd2Bi", "space_group": "Immm", "property": "relaxed structure and formation energy", "method": {"name": "r²SCAN", "program": "our DFT code", "known_error": "On alloys and other crystals with few anions or none in our tests, it missed measured formation enthalpies by 0.05 eV per atom and volumes by 1.5% on average. Its competing phases and elements may have used any of our builds. Put on one zero, their energies agreed within 0.13 meV per atom in nine of ten, but about one magnetic run in fifty ended in another state."}, "notes": ["A learned potential took the relaxation's first steps, and DFT finished it. No distortion of lower symmetry was looked for, except any that an order of spins or orbitals brings, so the crystal may be unstable against one.", "The values with spin–orbit coupling rest on a further run, with no atom moved. All the others leave it out. In our tests on six compounds, our DFT code and VASP differed by 0.01 eV per atom on average in the coupling's effect on the formation energy.", "The hull is built from a list of measured and predicted phases of these elements, in the same method. Most of those were relaxed by a learned potential and then loosely by DFT, which in a few left the potential's cell as it was.", "In our tests the cohesive energies of 22 transition metals missed by 0.4 eV per atom on average, and a compound carries its elements' errors in proportion.", "Without spin–orbit coupling, which lowers free atoms of Tl, Pb, Bi and Po, the cohesive energy is too high.", "The states at the Fermi level are averaged over about 0.1 eV.", "A label such as Ca1 counts that element's sites, in the structure's order.", "The formation energy is relative to fcc Ca, fcc Pd (ferromagnetic in r²SCAN, unlike the real metal; the moments lower that metal by about 10 meV per Pd atom) and rhombohedral Bi.", "Our list of phases has no other structure of this formula, so none was compared."], "structure": {"cell": {"a": 9.684, "b": 10.24, "c": 10.776}, "sites": [["Ca", "8l", 0, 0.2914, 0.2351], ["Ca", "8m", 0.1911, 0, 0.1676], ["Ca", "8n", 0.288, 0.3212, 0], ["Pd", "4g", 0, 0.1479, 0], ["Pd", "4i", 0, 0, 0.3731], ["Bi", "2b", 0, 0.5, 0.5], ["Bi", "2d", 0.5, 0, 0.5]], "relaxed_in": "r²SCAN", "before_relaxation": {"source": "a calculated one from the Alexandria database", "space_group": "Immm", "cell": {"a": 9.733, "b": 10.141, "c": 10.916}, "sites": [["Ca", "8l", 0, 0.292, 0.2377], ["Ca", "8m", 0.1917, 0, 0.1672], ["Ca", "8n", 0.2887, 0.3201, 0], ["Pd", "4g", 0, 0.1533, 0], ["Pd", "4i", 0, 0, 0.3716], ["Bi", "2b", 0, 0.5, 0.5], ["Bi", "2d", 0.5, 0, 0.5]]}}, "values": {"formation_energy_eV_per_atom": -0.616, "energy_above_hull_meV_per_atom": 59, "cohesive_energy_eV_per_atom": 3.17, "band_gap_eV": 0.0, "states_at_fermi_level_per_eV_per_atom": 0.58, "unenhanced_sommerfeld_coefficient_mJ_per_K2_per_mol_of_atoms": 1.37, "density_g_per_cm3": 4.12, "volume_Å3_per_atom": 29.68, "magnetic_order": "none", "formation_energy_with_spin_orbit_eV_per_atom": -0.606, "band_gap_with_spin_orbit_eV": 0.0, "states_at_fermi_level_with_spin_orbit_per_eV_per_atom": 0.58, "dimensions_of_bonding": 3, "is_polar": false, "nearest_neighbours_Å": {"Pd–Pd": 2.73, "Ca–Pd": 2.89, "Ca–Bi": 3.31}, "neighbours": {"Ca1": "2 Pd at 2.93 and 3.33 Å, 2 Bi at 3.31 and 3.56 Å and 8 Ca at 3.59 to 3.82 Å", "Ca2": "3 Pd (1 at 2.89 and 2 at 3.00 Å), 1 Bi at 3.49 Å and 8 Ca at 3.59 to 3.87 Å", "Ca3": "3 Pd (2 at 3.07 and 1 at 3.31 Å), 2 Bi at 3.34 and 3.88 Å and 7 Ca at 3.66 to 3.87 Å", "Pd1": "8 Ca (2 at 2.93, 4 at 3.00 and 2 at 3.31 Å), 1 Pd at 3.03 Å and 1 Bi at 3.61 Å", "Pd2": "1 Pd at 2.73 Å and 8 Ca (2 at 2.89, 4 at 3.07 and 2 at 3.33 Å)", "Bi1": "12 Ca (4 at 3.49, 4 at 3.56 and 4 at 3.88 Å) [icosahedron]", "Bi2": "8 Ca (4 at 3.31 and 4 at 3.34 Å) and 2 Pd at 3.61 Å"}, "lowest_mixture_of_other_formulas": [{"formula": "Ca7Pd3", "space_group": "Pnma", "share_of_atoms": 0.593, "formation_energy_eV_per_atom": -0.503, "structure_is_by_analogy": true}, {"formula": "Ca5Bi3", "space_group": "Pnma", "share_of_atoms": 0.296, "formation_energy_eV_per_atom": -1.042, "structure_is_from": "the Materials Project"}, {"formula": "Ca3Pd2", "space_group": "R-3", "share_of_atoms": 0.111, "formation_energy_eV_per_atom": -0.621, "structure_is_from": "the Materials Project"}], "energy_above_that_mixture_meV_per_atom": 59}, "notes_on_the_results": {"notes": ["No lower state came from starting with parallel or opposed spins."]}, "run_times": {"relaxation_and_ground_state": ["The learned potential PET-MAD, first guess at the structure, which DFT may not use (18 atoms): 10 s on 4 vCPUs (AMD EPYC).", "Our DFT code, r²SCAN single point, 2 runs (18 atoms): 21 s (72 k-points, light settings) and 44 s (3×3×3 k-mesh, spin-polarised) on 4 vCPUs (AMD EPYC).", "Our DFT code, r²SCAN single point, 9 runs (18 atoms): from 15 s (192 k-points) to 51 s (72 k-points, spin-polarised, light settings) on 16 vCPUs (AMD EPYC), summing to 3.8 min.", "Our DFT code, r²SCAN relaxation (18 atoms, 72 k-points, 5 steps): 17 s on 16 vCPUs (AMD EPYC).", "Our DFT code, r²SCAN single point with band energies (18 atoms, 96 k-points, bands at 90 k-points): 28 s on 16 vCPUs (AMD EPYC).", "Our DFT code, r²SCAN single point with density of states (18 atoms, 32 k-points, 256-point k-mesh for the density of states): 12 s on 16 vCPUs (AMD EPYC).", "Our DFT code, r²SCAN+SOC single point with density of states (18 atoms, 32 k-points, 256-point k-mesh for the density of states): 49 s on 16 vCPUs (AMD EPYC).", "Together these used 94 vCPU-minutes."]}}